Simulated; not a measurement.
{"formula": "Na2Mg(CO3)2", "space_group": "R-3", "property": "relaxed structure and ground state", "method": {"name": "r²SCAN", "program": "dft", "in_general": "The crystal is relaxed with density functional theory in a plane-wave PAW code, using r²SCAN, a meta-GGA functional, with spin. DFT starts from a learned potential's guess (PET-MAD or PET-OMat) where that lies near the starting structure, and from the starting structure too where the guess goes far. A few collinear magnetic orders are tried wherever a moment survives, and the relaxation keeps the starting symmetry unless such an order lowers it. All this is at 0 K, for perfectly ordered crystals, without zero-point energy, spin–orbit coupling, a Hubbard U or long-range dispersion forces."}, "values": {"volume_Å3_per_atom": 10.36, "density_g_per_cm3": 2.77, "formation_energy_eV_per_atom": -2.038, "cohesive_energy_eV_per_atom": 5.32, "band_gap_eV": 5.28, "least_direct_gap_eV": 5.37, "magnetic_order": "none"}, "structure": {"cell": {"a": 4.929, "c": 16.25}, "sites": [["Na", "6c", 0, 0, 0.1979], ["Mg", "3a", 0, 0, 0], ["C", "6c", 0, 0, 0.4097], ["O", "18f", 0.0432, 0.451, 0.2556]], "relaxed_in": "r²SCAN", "starting_structure": "a measured one from the Crystallography Open Database", "before_relaxation": {"space_group": "R-3", "cell": {"a": 4.942, "c": 16.406}, "sites": [["Na", "6c", 0, 0, 0.196], ["Mg", "3a", 0, 0, 0], ["C", "6c", 0, 0, 0.41], ["O", "18f", 0.0403, 0.4657, 0.2567]]}}, "measured": ["Measured at an unlisted temperature: a = 4.942 Å and c = 16.406 Å (American Mineralogist 58, 211, 1973; COD 9000298). The relaxed volume is 1.5% smaller. In the measured cell, the relaxed fractional coordinates put every atom within 0.09 Å of its measured place."], "notes_on_the_results": {"notes": ["Relaxed Na₂Mg(CO₃)₂: space group R-3, 11 atoms in the primitive cell, 10.36 Å³ per atom, 2.77 g/cm³", "Neighbours: Na has 6 O (3 at 2.32 and 3 at 2.55 Å) [3 more O at 2.97 Å]. Mg has 6 O at 2.07 Å [MgO₆ octahedron, angles 87 to 93°]. C has 3 O at 1.29 Å. O has 1 C at 1.29 Å, 1 Mg at 2.07 Å and 2 Na at 2.32 and 2.55 Å. The shortest Na–Na distance is 3.02 Å and Na–Mg 3.22 Å.", "Formation energy: −2.038 eV per atom, from bcc Na (space group Im-3m), hcp Mg (space group P6_3/mmc), graphite (space group P6_3/mmc) and O₂ molecules.", "Magnetism: no moments survive from a start with parallel spins.", "Band gap (r²SCAN): 5.28 eV, indirect, from the zone-boundary point k = (0.5, 0, 0.5) to Γ. The least direct gap is 5.37 eV, at Γ. Here k is in the reciprocal axes of the conventional cell."]}, "run_times": {"this_calculation": ["r²SCAN single point, 2 runs (11 atoms): 9 s (98 k-points, spin-polarised) and 9 s (432 k-points) on 4 vCPUs (AMD EPYC).", "r²SCAN relaxation (11 atoms, 98 k-points, 6 steps): 10 s on 4 vCPUs (AMD EPYC).", "r²SCAN single point with band energies, 2 runs (11 atoms, 98 k-points): 6 s (bands at 31 k-points) and 12 s (bands at 139 k-points) on 4 vCPUs (AMD EPYC).", "Together these used 3.1 vCPU-minutes."]}}